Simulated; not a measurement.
{"formula": "LaBiV2O8", "space_group": "I-4m2", "property": "electronic permittivity and Born charges", "method": {"name": "HSE06 perturbation theory, with the ions held, on the structure from r²SCAN", "program": "dft", "known_error": "In our tests of HSE06 on 19 crystals without moments, the electronic permittivity was typically 2% from the measured one, and at worst 35% too low."}, "notes": ["The indices and the reflectance, at normal incidence, hold well below the gap and above the vibrations, and the polarisability is by Clausius and Mossotti's relation. A single permittivity is a mean over directions, and the single index and the reflectance follow from the mean electronic permittivity. The principal indices are listed lowest first, and the birefringence is their spread.", "Tensors have x along a and y in the plane of a and b, and a Born tensor is that of the atom at its site's listed position, with a row for each direction of the field. An element's sites are numbered in the structure's order.", "The structure's stability wasn't tested in HSE06.", "The values leave out spin–orbit coupling.", "The remaining notes are on the crystal's structure and ground state.", "With spin–orbit coupling a gap in r²SCAN is usually too narrow, so it needn't be nearer the real one than the gap without."], "structure": {"cell": {"a": 7.389, "c": 6.494}, "sites": [["La", "2a", 0, 0, 0], ["Bi", "2c", 0, 0.5, 0.25], ["V", "2b", 0, 0, 0.5], ["V", "2d", 0, 0.5, 0.75], ["O", "8i", 0.1804, 0, 0.6656], ["O", "8i", 0.323, 0, 0.0799]], "relaxed_in": "r²SCAN", "starting_structure": "a calculated one from the Materials Project"}, "values": {"electronic_permittivity": 4.34, "refractive_index": 2.08, "principal_refractive_indices": [1.995, 1.995, 2.25], "birefringence": 0.255, "reflectance_below_the_gap": 0.124, "electronic_polarisability_Å3_per_formula_unit": 22.3, "electronic_permittivity_tensor": [[3.98, 0, 0], [0, 3.98, 0], [0, 0, 5.06]], "born_charges_e": [{"site": "La", "mean": 4.62, "tensor": [[4.43, 0, 0], [0, 4.43, 0], [0, 0, 4.99]]}, {"site": "Bi", "mean": 5.72, "tensor": [[5.23, 0, 0], [0, 5.23, 0], [0, 0, 6.7]]}, {"site": "V1", "mean": 4.32, "tensor": [[3.87, 0, 0], [0, 3.87, 0], [0, 0, 5.23]]}, {"site": "V2", "mean": 4.01, "tensor": [[3.18, 0, 0], [0, 3.18, 0], [0, 0, 5.67]]}, {"site": "O1", "mean": -2.36, "tensor": [[-3.82, 0, -1.53], [0, -0.68, 0], [-1.49, 0, -2.58]]}, {"site": "O2", "mean": -2.31, "tensor": [[-3.11, 0, -0.87], [0, -0.74, 0], [-1.56, 0, -3.07]]}]}, "ground_state": {"method": "r²SCAN", "program": "dft", "energy_above_hull_meV_per_atom": 7, "magnetic_order": "none"}, "notes_on_the_results": {"notes": ["The remaining notes are on the crystal's structure and ground state.", "Without spin–orbit coupling, a wide gap in r²SCAN of an oxide of Bi is typically within about 10% of the measured edge of absorption."]}, "run_times": {"this_property": ["HSE06 single point (12 atoms, 3×3×3 k-mesh): 11 s on 16 vCPUs (AMD EPYC).", "HSE06 DFPT permittivity and Born charges with their ground state (12 atoms, 3×3×3 k-mesh, further k-points of its own for the field's response): 40 s on 16 vCPUs (AMD EPYC).", "Together these used 14 vCPU-minutes."]}}